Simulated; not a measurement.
{"material": "amorphous SiO₂/largely crystalline HfO₂ with an oxide layer of 50% Sc and 50% Ta, at 10.9×10¹⁴ cations/cm²", "family": "thinner and thicker dipole layers between amorphous silica and largely crystalline hafnia", "design": {"dopant": "Ta", "codopant": "Sc", "share": 50, "cations": 12}, "added_cations_1e14_per_cm2": {"Sc": 5.44, "Ta": 5.44}, "method": "Learned potentials made this structure. NEP89 quenched the two films, and PET-MAD relaxed them, and then, with every mass set to 25 u, melted the middle of the stack at 5000 K, held it at 3200 K for 4.5 ps, cooled it to 1400 K in 9 ps and then to 100 K, and relaxed it. r²SCAN at 500 eV (PAW, Γ point, dipole correction) then relaxed it for up to 12 steps, towards 0.12 eV/Å. Atoms tagged 0 stayed where the potentials put them, and those tagged 2 moved as one body. The undoped stacks' and crystalline oxides' values were calculated beforehand in the DFT code, with the same PAW files. A threshold shift is the vacuum step of a blank, which is the same stack with a layer of HfO₂, less this stack's. The blank's layer has as many cations as this one. What HSE06 adds to the blank is taken from a blank with eight. No cell was tested for whether bonds still join the silica to the hafnia.", "check_against_measurements": "At this dose the method failed its check. With La, Al and Y, mean shifts from the blank were 0.37 V off, where predicting no shift gives 0.29, though the three came out in the measured order. From the stack with no layer, which wasn't the check's zero, they were 0.20 V off. The measured values were interpolated or scaled from other doses, and the other elements and quantities are unchecked at this one. Measured with Sc alone, in other stacks: −0.05 V for a whole film of its oxide, with fixed charge taken out (Adachi et al., ECS Transactions 11(4), 157, 2007). Measured with Ta alone, in other stacks: about +0.1 V from a cap of unknown dose (Sato et al., VLSI Symposium 2008).", "limits": "There is no silicon channel, gate metal or fixed charge, and the layer was put at the interface by hand. The potentials have no explicit long-range electrostatics. PET-MAD's energies favour large dipoles more than r²SCAN's do, so it probably exaggerates differences between layers. The slab's free faces can set its gap. The melt's height is fixed by an assumed volume for each oxide, which the added thickness mostly repeats.", "note": "This is one small glass. Its step scatters from glass to glass by 0.6 to 1.2 V, depending on the layer, so only the mean of many is a prediction. A state's shares are as the DFT code divides it among the atoms, and another division would give other shares.", "zero_of_the_shifts": "The blank only adds HfO₂ to HfO₂, which should shift nothing, yet its vacuum step lies 0.41 ± 0.05 V from that of the stack with no layer, for an unknown cause. So the zero of these shifts is unsure by about that much, and those from the blank were mostly more negative than the measured ones. This layer's mean shift is negative from the blank and positive from the stack with no layer, so the calculation doesn't show which way it moves a threshold.", "threshold_shift_of_all_cells_V": {"mean": -0.111, "standard_error": 0.075, "cells": 128, "mean_from_the_stack_with_no_layer": 0.299}, "r2SCAN": {"vacuum_step_hafnia_less_silica_eV": -1.612, "slab_gap_eV": 4.218, "highest_filled_state_shares": {"O": 0.95, "Si": 0.0, "Hf": 0.05, "Ta": 0.0, "Sc": 0.0}, "lowest_empty_state_shares": {"O": 0.36, "Si": 0.01, "Hf": 0.08, "Ta": 0.48, "Sc": 0.08}, "threshold_shift_V": -0.279, "largest_force_left_eV_per_angstrom": 0.119, "dopants": {"Sc": {"effective_coordination_number": 5.02, "oxygen_bond_angstrom": 2.072, "share_of_its_oxygens_on_Si": 0.24, "share_of_its_oxygens_on_Hf": 0.6}, "Ta": {"effective_coordination_number": 4.67, "oxygen_bond_angstrom": 1.903, "share_of_its_oxygens_on_Si": 0.46, "share_of_its_oxygens_on_Hf": 0.29}}, "Si_O_Si_bridges": 39, "oxygens_on_one_Si": 18, "O_O_bonds": 0}, "structure_from_the_learned_potentials": {"cell_angstrom": [10.5, 10.5, 31.0], "elements": "O Si O O O O O O Si Si O O O Si O O O Si O O Si O O O Si Si O Si Si Si Si O O O O O O Si Si O Si O Si O O O O O Si Si O O O Si O O O Si O O Si O Si O O Si Si O O O O O Hf O O O Hf O O O O O O O O O Hf O Hf O O O O O O O Hf O O O O O Hf O Hf O O O Hf O Hf Hf Hf O O O Hf O Hf Hf O O O Hf Hf O Hf O Hf O O Hf O O O Hf O Hf Hf Hf O Hf O O O O O O O Ta Sc O O O O O Sc Ta Sc Ta O O O O O Sc O O O Ta O O O Sc Ta Ta O O O Sc", "tags": "110000110001111101010001101100011000100010010101110001001001010101101000212111222211222212122122111221111212222212121111211221222122111112122111111111111111111111111111111111111111", "positions_angstrom": [[9.307, 3.946, 12.472], [0.641, 1.285, 9.521], [7.84, 9.416, 5.939], [8.157, 5.403, 7.728], [1.144, 0.239, 6.186], [3.814, 4.537, 5.926], [5.999, 8.972, 10.725], [6.656, 0.92, 9.998], [5.002, 1.686, 6.461], [2.759, 5.348, 6.889], [5.724, 2.92, 5.715], [4.474, 7.871, 12.656], [4.158, 0.141, 10.013], [5.87, 8.685, 12.325], [6.584, 4.482, 12.322], [4.783, 9.432, 18.452], [7.448, 3.324, 9.236], [8.239, 9.423, 16.433], [1.737, 1.59, 8.308], [7.102, 7.819, 12.782], [8.158, 5.497, 6.1], [0.932, 2.723, 5.988], [3.029, 6.828, 6.307], [9.42, 4.869, 10.096], [10.309, 8.195, 11.897], [9.995, 9.21, 8.991], [9.747, 8.6, 10.442], [10.26, 3.912, 11.175], [6.322, 9.556, 6.505], [4.019, 7.942, 6.923], [8.679, 4.283, 8.778], [5.341, 5.682, 10.268], [9.916, 9.415, 12.961], [1.177, 5.092, 6.788], [6.14, 9.698, 8.123], [0.122, 8.522, 5.943], [2.181, 3.268, 13.672], [4.744, 5.787, 8.785], [5.435, 4.437, 6.17], [9.903, 0.354, 9.041], [5.295, 4.429, 11.347], [5.652, 0.36, 5.844], [0.051, 3.935, 6.565], [3.88, 4.539, 12.118], [9.838, 3.474, 7.96], [5.238, 3.1, 10.415], [8.956, 8.503, 7.979], [1.526, 0.316, 10.482], [2.996, 0.669, 11.045], [6.195, 2.338, 9.372], [4.578, 7.365, 8.359], [5.369, 8.294, 6.091], [9.338, 4.465, 5.612], [4.119, 8.648, 17.106], [8.583, 6.984, 5.7], [2.973, 9.179, 6.832], [10.49, 2.476, 10.405], [1.333, 9.26, 6.789], [5.412, 1.902, 8.006], [2.947, 2.247, 11.346], [9.041, 8.372, 6.357], [7.468, 10.097, 15.161], [1.845, 1.586, 6.688], [8.484, 7.86, 16.235], [5.596, 4.886, 7.732], [2.55, 3.607, 12.153], [5.71, 10.141, 9.657], [3.397, 1.702, 6.278], [1.435, 8.081, 11.79], [3.217, 5.222, 8.471], [0.969, 8.95, 8.346], [6.674, 5.241, 5.471], [6.557, 7.62, 25.103], [1.752, 3.893, 19.805], [0.014, 5.882, 25.476], [4.153, 5.846, 21.867], [8.416, 5.868, 16.419], [9.624, 10.373, 16.207], [2.456, 9.378, 25.523], [5.26, 9.37, 25.472], [2.774, 4.123, 23.699], [0.055, 4.134, 23.513], [7.202, 7.814, 20.264], [6.676, 5.864, 21.685], [2.456, 5.872, 25.517], [8.03, 0.624, 23.712], [6.556, 0.621, 25.099], [7.702, 9.374, 25.529], [0.32, 4.058, 21.442], [0.061, 0.625, 23.516], [4.311, 4.216, 19.751], [0.006, 2.385, 25.467], [2.78, 0.623, 23.708], [10.346, 9.17, 18.39], [5.311, 7.615, 23.514], [8.033, 7.628, 23.718], [2.954, 9.32, 19.901], [7.221, 2.063, 18.378], [9.658, 0.617, 19.825], [5.303, 4.12, 23.506], [2.45, 2.377, 25.518], [1.84, 0.796, 16.609], [8.661, 9.202, 19.765], [9.446, 9.27, 21.73], [3.082, 2.407, 20.268], [0.063, 7.639, 23.523], [1.932, 0.642, 19.576], [8.027, 4.129, 23.706], [3.894, 5.872, 23.99], [7.697, 2.374, 25.518], [9.145, 5.878, 24.002], [1.306, 4.126, 25.096], [2.843, 5.734, 20.098], [5.309, 0.616, 23.511], [2.593, 8.689, 17.728], [5.259, 5.866, 25.468], [5.488, 7.507, 21.332], [4.581, 1.329, 19.465], [0.374, 7.585, 21.46], [8.144, 5.81, 20.247], [5.255, 2.373, 25.465], [2.134, 5.803, 18.202], [4.206, 9.116, 21.445], [1.312, 7.628, 25.106], [1.307, 0.627, 25.101], [9.685, 4.386, 19.754], [3.896, 9.373, 23.995], [7.702, 5.871, 25.527], [9.14, 2.378, 23.993], [7.209, 3.827, 20.398], [0.012, 9.386, 25.487], [3.89, 2.374, 23.988], [1.5, 9.437, 21.49], [9.42, 5.852, 21.909], [4.741, 7.191, 16.879], [0.369, 0.613, 21.452], [10.232, 2.413, 18.103], [6.552, 4.122, 25.094], [0.44, 0.565, 17.931], [9.149, 9.378, 24.007], [2.781, 7.626, 23.711], [5.533, 4.177, 21.429], [4.209, 2.603, 21.859], [5.356, 4.083, 16.947], [9.697, 7.272, 19.801], [10.243, 5.824, 17.116], [5.757, 0.971, 16.82], [1.292, 4.384, 11.469], [1.854, 7.624, 19.94], [5.49, 0.394, 14.889], [0.783, 4.214, 17.886], [7.07, 0.026, 20.243], [8.179, 3.678, 16.188], [6.395, 2.255, 14.788], [2.13, 8.43, 14.626], [3.043, 10.403, 12.492], [5.26, 5.776, 18.048], [6.047, 0.443, 18.772], [7.862, 3.474, 13.769], [2.163, 2.091, 15.209], [1.443, 5.79, 21.596], [3.908, 1.445, 14.802], [4.51, 6.94, 19.629], [7.617, 9.706, 17.902], [1.9, 3.454, 16.417], [0.901, 7.413, 18.013], [0.652, 1.169, 14.314], [8.01, 5.467, 14.483], [4.548, 9.486, 15.765], [6.6, 2.803, 16.654], [8.567, 1.562, 13.503], [9.77, 6.811, 12.391], [5.702, 10.105, 13.173], [7.998, 6.124, 12.619], [2.757, 8.606, 13.002], [9.561, 0.262, 14.212], [7.323, 5.8, 18.174], [1.527, 2.268, 21.651], [9.458, 2.428, 21.75], [8.718, 2.541, 19.711]]}, "structure_after_r2SCAN": {"cell_angstrom": [10.5, 10.5, 31.0], "elements": "O Si O O O O O O Si Si O O O Si O O O Si O O Si O O O Si Si O Si Si Si Si O O O O O O Si Si O Si O Si O O O O O Si Si O O O Si O O O Si O O Si O Si O O Si Si O O O O O Hf O O O Hf O O O O O O O O O Hf O Hf O O O O O O O Hf O O O O O Hf O Hf O O O Hf O Hf Hf Hf O O O Hf O Hf Hf O O O Hf Hf O Hf O Hf O O Hf O O O Hf O Hf Hf Hf O Hf O O O O O O O Ta Sc O O O O O Sc Ta Sc Ta O O O O O Sc O O O Ta O O O Sc Ta Ta O O O Sc", "tags": "110000110001111101010001101100011000100010010101110001001001010101101000212111222211222212122122111221111212222212121111211221222122111112122111111111111111111111111111111111111111", "positions_angstrom": [[9.366, 3.814, 12.415], [0.679, 1.234, 9.514], [7.84, 9.416, 5.939], [8.157, 5.403, 7.728], [1.144, 0.239, 6.186], [3.814, 4.537, 5.926], [6.147, 8.88, 10.627], [6.676, 0.901, 10.003], [5.002, 1.686, 6.461], [2.759, 5.348, 6.889], [5.724, 2.92, 5.715], [4.614, 7.667, 12.454], [4.202, 0.032, 9.976], [6.048, 8.413, 12.176], [6.653, 4.326, 12.27], [5.301, 8.823, 18.323], [7.448, 3.324, 9.236], [8.676, 8.962, 16.312], [1.737, 1.59, 8.308], [7.246, 7.468, 12.55], [8.158, 5.497, 6.1], [0.932, 2.723, 5.988], [3.029, 6.828, 6.307], [9.462, 4.826, 10.106], [10.469, 8.02, 11.794], [9.995, 9.21, 8.991], [9.797, 8.521, 10.416], [10.346, 3.849, 11.144], [6.322, 9.556, 6.505], [4.019, 7.942, 6.923], [8.679, 4.283, 8.778], [5.347, 5.644, 10.268], [10.139, 9.207, 12.899], [1.177, 5.092, 6.788], [6.14, 9.698, 8.123], [0.122, 8.522, 5.943], [2.406, 2.945, 13.639], [4.744, 5.787, 8.785], [5.435, 4.437, 6.17], [9.903, 0.354, 9.041], [5.34, 4.372, 11.326], [5.652, 0.36, 5.844], [0.051, 3.935, 6.565], [3.94, 4.44, 12.132], [9.838, 3.474, 7.96], [5.236, 3.062, 10.382], [8.956, 8.503, 7.979], [1.554, 0.234, 10.453], [3.04, 0.57, 10.991], [6.21, 2.312, 9.358], [4.578, 7.365, 8.359], [5.369, 8.294, 6.091], [9.338, 4.465, 5.612], [4.573, 8.118, 16.98], [8.583, 6.984, 5.7], [2.973, 9.179, 6.832], [10.558, 2.435, 10.38], [1.333, 9.26, 6.789], [5.412, 1.902, 8.006], [2.997, 2.158, 11.232], [9.041, 8.372, 6.357], [7.895, 9.725, 15.068], [1.845, 1.586, 6.688], [8.9, 7.404, 16.072], [5.596, 4.886, 7.732], [2.646, 3.459, 12.142], [5.764, 10.096, 9.655], [3.397, 1.702, 6.278], [1.59, 7.942, 11.602], [3.217, 5.222, 8.471], [0.969, 8.95, 8.346], [6.674, 5.241, 5.471], [7.109, 7.028, 24.972], [2.231, 3.324, 19.692], [0.565, 5.289, 25.345], [4.672, 5.266, 21.737], [8.833, 5.416, 16.318], [10.018, 9.948, 16.144], [3.007, 8.785, 25.392], [5.812, 8.776, 25.341], [3.325, 3.53, 23.568], [0.606, 3.541, 23.382], [7.722, 7.241, 20.161], [7.183, 5.288, 21.558], [3.007, 5.279, 25.386], [8.581, 0.031, 23.581], [7.107, 0.028, 24.968], [8.253, 8.781, 25.398], [0.828, 3.491, 21.314], [0.612, 0.032, 23.385], [4.787, 3.624, 19.646], [0.557, 1.792, 25.336], [3.331, 0.03, 23.577], [10.797, 8.617, 18.25], [5.862, 7.022, 23.383], [8.584, 7.035, 23.587], [3.461, 8.792, 19.786], [7.656, 1.491, 18.31], [10.118, 0.047, 19.708], [5.855, 3.527, 23.375], [3.001, 1.784, 25.387], [2.29, 0.328, 16.504], [9.155, 8.636, 19.644], [9.974, 8.691, 21.595], [3.57, 1.835, 20.165], [0.614, 7.046, 23.392], [2.362, 0.082, 19.477], [8.578, 3.536, 23.575], [4.445, 5.279, 23.858], [8.248, 1.781, 25.387], [9.696, 5.285, 23.871], [1.858, 3.533, 24.965], [3.333, 5.162, 19.974], [5.86, 0.024, 23.38], [3.063, 8.159, 17.629], [5.81, 5.272, 25.337], [5.997, 6.931, 21.208], [4.991, 0.628, 19.412], [0.908, 7.027, 21.332], [8.649, 5.251, 20.137], [5.806, 1.78, 25.334], [2.564, 5.259, 18.112], [4.714, 8.524, 21.327], [1.863, 7.035, 24.975], [1.858, 0.034, 24.97], [10.182, 3.837, 19.618], [4.447, 8.78, 23.864], [8.253, 5.278, 25.396], [9.691, 1.785, 23.862], [7.715, 3.274, 20.264], [0.563, 8.793, 25.356], [4.442, 1.781, 23.857], [2.022, 8.878, 21.382], [9.939, 5.264, 21.778], [5.187, 6.665, 16.7], [0.881, 0.046, 21.307], [10.652, 1.863, 17.999], [7.103, 3.529, 24.963], [0.882, 0.026, 17.792], [9.7, 8.785, 23.876], [3.332, 7.033, 23.58], [6.033, 3.602, 21.3], [4.737, 2.013, 21.73], [5.729, 3.53, 16.939], [10.224, 6.703, 19.678], [10.669, 5.339, 17.004], [6.16, 0.475, 16.751], [1.363, 4.28, 11.548], [2.386, 7.079, 19.837], [5.764, 0.011, 14.83], [1.161, 3.711, 17.834], [7.534, -0.578, 20.158], [8.557, 3.235, 16.124], [6.671, 1.857, 14.756], [2.336, 8.211, 14.448], [3.15, 10.284, 12.42], [5.728, 5.29, 17.913], [6.521, -0.142, 18.686], [7.938, 3.176, 13.65], [2.439, 1.675, 15.113], [1.958, 5.22, 21.474], [4.198, 1.007, 14.681], [5.022, 6.356, 19.504], [8.054, 9.166, 17.796], [2.274, 2.994, 16.361], [1.357, 6.875, 17.915], [0.82, 0.923, 14.358], [8.181, 5.095, 14.442], [4.927, 9.015, 15.663], [7.016, 2.312, 16.625], [8.79, 1.325, 13.387], [9.978, 6.625, 12.32], [5.984, 9.776, 13.109], [8.243, 5.82, 12.566], [2.923, 8.44, 12.821], [9.72, 0.003, 14.152], [7.782, 5.322, 18.065], [2.044, 1.7, 21.554], [9.982, 1.855, 21.613], [9.205, 1.971, 19.592]]}, "run_times": ["melt and quench of 2 cells with the learned potential PET-MAD, 64 runs (180 atoms): 2,666 to 7,675 s each on 4 vCPUs (AMD EPYC, Intel Xeon).", "r²SCAN relaxation, 128 runs (180 atoms): 144 to 955 s each on 16 vCPUs (AMD EPYC, Intel Xeon).", "HSE06 single point, 4 runs (180 atoms): 532 to 933 s each on 16 vCPUs (AMD EPYC)."]}